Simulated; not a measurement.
{"formula": "Zn3TeSe2", "space_group": "Cc", "property": "spontaneous polarisation and its reversal", "method": {"name": "r²SCAN+rVV10, by the Berry phase along a path from a relaxed non-polar structure, at 0 K", "program": "The DFT code, with our own scripts for that structure, the path, the branch and the barrier", "known_error": "The error of these figures isn't known, since our tests against measurement counted no such run."}, "notes": ["Of six far references that were found, DFT was given only the two that a learned potential, PET-OMat, chose after relaxing each itself. No value here is the potential's.", "References were sought only in the crystal's primitive cell. An antipolar order that needs a larger cell wasn't tried, and could lie far lower, even below the crystal.", "The search can miss a real ferroelectric, as in our tests it did NaNO₂, which reverses by turning its groups.", "The values leave out spin–orbit coupling.", "The remaining notes are on the crystal's structure and ground state.", "The gap in r²SCAN+rVV10 is typically 20 to 30% too narrow, by our tests.", "With spin–orbit coupling a gap in r²SCAN+rVV10 is usually too narrow, so it needn't be nearer the real one than the gap without."], "caution": "Some of these results are doubtful; see the notes after them.", "values": {"spontaneous_polarisation_μC_per_cm2": null, "switching_barrier_upper_bound_meV_per_atom": null, "polar_well_depth_upper_bound_meV_per_atom": null, "ideal_switching_field_upper_bound_MV_per_cm": null}, "structure": {"cell": {"a": 7.088, "b": 12.278, "c": 7.086, "beta": 109.43}, "sites": [["Zn", "4a", 0, 0.0824, 0], ["Zn", "4a", 0.0215, 0.2409, 0.5016], ["Zn", "4a", 0.0264, 0.4066, 0.0202], ["Te", "4a", 0.3911, 0.0853, 0.1315], ["Se", "4a", 0.39, 0.2541, 0.6326], ["Se", "4a", 0.3912, 0.4172, 0.1319]], "relaxed_in": "r²SCAN+rVV10", "starting_structure": "a calculated one from the Alexandria database"}, "ground_state": {"method": "r²SCAN+rVV10", "program": "dft", "energy_above_hull_meV_per_atom": 14, "magnetic_order": "none"}, "notes_on_the_results": {"notes": ["This run failed a check, so its figures are only in these notes, as calculated, and aren't given as values. The route that was found is so long and so high that it says little of the crystal's own polarisation.", "The polarisation came out as 55.2 μC/cm², along [−0.33 0 −1]. The polarisation is the change from the reference, a non-polar structure halfway to the reversed crystal, on the one branch that the Berry phase follows over 10 points of a path from there to the crystal, which are interpolated and not relaxed. It is the charge that this route carries, and one that moves other atoms, or turns whole molecules, can give another size or the opposite sign.", "Relaxed with its symmetry held, the reference has space group C2/c, and came out 327 meV per atom above the crystal.", "With its own axes and origin, it has a = 7.488 Å, b = 12.685 Å, c = 7.195 Å and beta = 109.41°, with Zn at 4e (0, 0.0805, 0.25), Zn at 8f (0.1559, 0.3917, 0.1289), Te at 4e (0, 0.5609, 0.25), Se at 4e (0, 0.2582, 0.25) and Se at 4e (0, 0.901, 0.25).", "From the reference to the crystal, the crystal's sites move along the polarisation by Zn1 +0.88, Zn2 +1.68, Zn3 −0.06, Te +0.01, Se1 0.00 and Se2 0.00 Å, measured from the mean of the Se atoms. The largest shift in any direction is 2.12 Å, of Zn.", "Barrier to reversal: at most 382 meV per atom, at 50% of the way from the crystal to the reference. The points between the two are interpolated and not relaxed, so the hump may be far smaller or absent on a better path, and another route could be easier. Without the hump, the barrier would be the reference's own height.", "Ideal switching field: at most 119 MV/cm, from the path's steepest slope of the energy against the polarisation, with the whole crystal turning over at once. Real crystals switch at far lower fields, by moving the walls between domains, if they don't break down first.", "The path has a gap at every point that was calculated, and the reference's is 1.25 eV.", "Another reference, in space group Immm, lies 290 meV per atom above the crystal, so the polar well is at most that deep. It gives no polarisation, since it has no gap, or one under 0.15 eV, in r²SCAN+rVV10 (whose gaps are usually too narrow).", "The search found only far references, which take a large shear, or a shift of over 1.2 Å for some atom or 0.56 Å as a root mean square. A real crystal may well not switch by so long a route.", "A path with a barrier of over 300 meV per atom doesn't show that a field could reverse the crystal."]}, "run_times": {"this_property": ["The learned potential PET-OMat, screening of polarisation-switching paths (12 atoms, 6 paths): 62 s on 4 vCPUs (AMD EPYC).", "r²SCAN+rVV10 relaxation, 5 runs (12 atoms): from 9 s (30 k-points, 6 steps) to 43 s (448 k-points, 4 steps) on 16 vCPUs (AMD EPYC), summing to 2.2 min.", "r²SCAN+rVV10 single point (12 atoms, 150 k-points): 10 s on 16 vCPUs (AMD EPYC).", "r²SCAN+rVV10 single point with band energies (12 atoms, 30 k-points, bands at 76 k-points): 12 s on 16 vCPUs (AMD EPYC).", "r²SCAN+rVV10 single point with band energies (12 atoms, 30 k-points, bands at 5 k-points): 14 s on 4 vCPUs (AMD EPYC).", "r²SCAN+rVV10 single point with Berry-phase polarisation, 10 runs (12 atoms, 5×5×5 k-mesh): 51 to 70 s each on 16 vCPUs (AMD EPYC), summing to 10 min.", "Together these used 3.5 vCPU-hours."]}}